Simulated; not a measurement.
{"formula": "CaPdVO5", "space_group": "P-1", "property": "refractive index and optical absorption", "method": {"name": "r²SCAN by independent particles, moved to HSE06's gap, without excitons, local fields, phonons or spin–orbit coupling", "program": "dft", "known_error": "We have no test on magnets, and in our tests on 54 other crystals with direct gaps over 1.2 eV, it missed the refractive index measured below the gap by 3% on average."}, "notes": ["The onsets share the error of HSE06's gap. In our one test on a magnet of a 4d or 5d metal HSE06's gap was about 2 eV wider than the measured one, and in 44 magnetic insulators of 3d metals it missed by 0.7 eV on average.", "The remaining notes are on the crystal's structure and ground state.", "r²SCAN can choose the wrong magnetic order, or give one to a crystal that really has none."], "caution": "Some of these results are doubtful; see the notes after them.", "values": {"refractive_index_at_long_wavelengths": 3.07, "electronic_permittivity": 9.44, "refractive_index_at_589_nm": 2.21, "refractive_index_at_589_nm_by_polarisation": {"at 24° from c": 1.83, "at 48° from a": 2.27, "at 12° from b": 2.53}, "birefringence_at_long_wavelengths": 1.811, "birefringence_at_589_nm": 0.697, "abbe_number": null, "onset_of_direct_absorption_at_1_per_μm_eV": 1.08, "onset_above_band_gap_eV": 0.0, "onset_of_direct_absorption_at_10_per_μm_eV": 1.09, "direct_absorption_at_589_nm_per_μm": 7.9, "efficiency_of_an_ideal_solar_cell_0.5_μm_thick_by_direct_absorption_percent": 32.2}, "structure": {"cell": {"a": 5.681, "b": 6.022, "c": 6.915, "alpha": 107.04, "beta": 97.72, "gamma": 111.11}, "sites": [["Ca", "2i", 0.3541, 0.6986, 0.2341], ["Pd", "1a", 0, 0, 0], ["Pd", "1b", 0, 0, 0.5], ["V", "2i", 0.3284, 0.6583, 0.7459], ["O", "2i", 0.0694, 0.6502, 0.852], ["O", "2i", 0.085, 0.9125, 0.2418], ["O", "2i", 0.2862, 0.3588, 0.5925], ["O", "2i", 0.3704, 0.8475, 0.606], ["O", "2i", 0.3992, 0.2428, 0.0451]], "relaxed_in": "r²SCAN", "starting_structure": "a calculated one from the Alexandria database"}, "ground_state": {"method": "r²SCAN", "program": "dft", "energy_above_hull_meV_per_atom": 82, "magnetic_order": "antiferromagnetic", "kind_of_order_is_decided_in_this_method": false}, "notes_on_the_results": {"notes": ["Every transition is moved up by 0.73 eV, which makes the least direct gap 1.08 eV, as in HSE06. That is also its band gap.", "The transition across r²SCAN's least direct gap is weak: its Kane energy 2|p|²/m is 0.63 eV, as a mean over polarisations. That is summed over the 2 transitions within about 0.03 eV of the lowest. The first transition at that point whose mean Kane energy is 1 eV or more lies 1.47 eV higher. But absorption is strong just above that gap, so the transition across the least direct gap doesn't describe the edge.", "Some polarisation reaches 1 per μm at 1.08 eV, and at 1.55 eV all of them do, a spread of 0.47 eV. The first polarisation lies at 9° from c and the last nearly perpendicular to the ac plane, 86° apart.", "Up to 8 eV, the mean ε₂, smoothed by 0.1 eV, has 5 peaks, of which the lowest in energy and the most prominent are 17 at 1.2 eV, 4.8 at 2.8 eV, 4.7 at 4.5 eV and 5.1 at 7.3 eV.", "Light of 589 nm lies above the direct gap, so the index there is the real part of a complex one, which we haven't tested and which can change fast with the wavelength. The mean index rises by 0.5135 from 656 to 486 nm, for an Abbe number of 2.4, which doesn't count, since the crystal absorbs at or near those wavelengths.", "Sunlight (AM1.5G) offers 44.6 mA/cm² above the band gap of 1.08 eV, of which a film 500 nm thick on a mirror, with no reflection at its front, absorbs 44.5. With only the radiative loss of a perfect absorber with that gap, a film's efficiency would be 32.2%. That is as uncertain as the absorption near the edge.", "The shift exceeds the gap that it corrects, so the strength of the absorption near the edge is uncertain. Where that absorption is strong, the index is uncertain too, even at long wavelengths. In a magnet one shift for all transitions is crude, and those within an ion's own shell, which colour many such crystals, are missing.", "HSE06 can hold up moments and open a false gap in a compound of a 4d or 5d metal that is really a metal, as many ruthenates and molybdates are.", "The remaining notes are on the crystal's structure and ground state.", "The crystal's relaxation began in space group C2/c with 16 atoms in the primitive cell, and didn't keep that symmetry.", "Against the structure on which the magnetic orders were first compared, the lowest one's relaxation strains the crystal by up to 6.0% and shifts atoms by up to 0.31 Å.", "Without a U, the gap in r²SCAN of a compound with moments on an open d shell can be several times too narrow."]}, "run_times": {"this_property": ["HSE06 single point with band energies (32 atoms, 18 k-points, bands at 8 k-points, spin-polarised): 87 s on 16 vCPUs (AMD EPYC).", "r²SCAN single point with independent-particle optics (32 atoms, 256 k-points, 292 bands, k·p interpolation between the k-points, spin-polarised): 6.2 min on 16 vCPUs (AMD EPYC).", "r²SCAN single point with independent-particle optics (32 atoms, 256 k-points, 1 k-point for the optics, 97 empty bands, spin-polarised): 4.8 min on 16 vCPUs (AMD EPYC).", "Together these used 3.3 vCPU-hours."]}}